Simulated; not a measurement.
{"formula": "InGaN2", "space_group": "Pmc2_1", "property": "core-level shift in X-ray photoemission", "of": {"line": "Ga 2p", "reference": "gallium, in space group 64"}, "method": {"name": "r²SCAN without spin–orbit coupling, with a core electron taken out of one atom in a supercell of 64 atoms, and the valence electrons relaxed (ΔSCF). Our own script subtracts the reference crystal's result", "program": "VASP 6.6.1, with our DFT code and pydefect 0.10.1 for a charged supercell's images", "known_error": "In our tests on 31 lines of mostly covalent crystals with a gap and no oxygen or halogen, it missed the measured shifts by 0.3 eV on average, usually too high, and by about 0.9 in diamond, AlN and ZnS, while in ionic oxides most shifts were about 1 eV too high."}, "notes": ["The hole leaves the supercell charged. The screening part includes a correction of +0.33 eV for its periodic images, with the electrons' permittivity of 6.7 to 6.8 that our DFT code gives in r²SCAN.", "Counted from the valence band's top, as the known error's measurements of such crystals are too, a shift tells as much of that top as of the atom's charge. Counted from the Fermi level, as most spectra are, the line would lie higher by up to that top's real distance from the conduction band. The top is r²SCAN's, whose error differs between kinds of state, so a small shift between two crystals with unlike tops may be the functional's.", "A positive shift is a higher binding energy than the reference's. The initial-state part is from the level's depth in the ground state, and the screening part is positive where the hole is screened less well than in the reference. Satellites, vibrations and surfaces are left out.", "The level's depth is from the crystal's own cell, and the screening part from two runs of the supercell with the same settings, with the hole and without. There the hole's atom is a species of its own, and the others may have softer PAW files.", "The reference was calculated at its measured structure."], "structure": {"cell": {"a": 3.344, "b": 5.855, "c": 5.452}, "sites": [["In", "2a", 0, 0.1736, 0], ["Ga", "2b", 0.5, 0.3394, 0.499], ["N", "2a", 0, 0.1838, 0.6014], ["N", "2b", 0.5, 0.3573, 0.1423]], "relaxed_in": "r²SCAN", "starting_structure": "an ordered model of a disordered alloy, made by putting other elements into a structure from the Materials Project or the Crystallography Open Database and relaxing it with the learned potential PET-OMat"}, "values": {"binding_energy_from_the_valence_band_top_eV": 1115.62, "binding_energy_shift_eV": -0.78, "initial_state_part_eV": -2.12, "screening_part_eV": 1.35, "counted_from": "the valence band's top", "reference_counted_from": "the Fermi level"}, "ground_state": {"method": "r²SCAN", "program": "our DFT code", "energy_above_hull_meV_per_atom": 33, "magnetic_order": "none"}, "notes_on_the_results": {"notes": ["The remaining notes are on the crystal's structure and ground state.", "At its size, the gap in r²SCAN is typically 20 to 40% too narrow, by our tests, and can be under half the real one."]}, "run_times": {"this_property": ["Our DFT code, r²SCAN DFPT permittivity and Born charges with their ground state (8 atoms, 320 k-points, further k-points of its own for the field's response): 20 s on 16 vCPUs (AMD EPYC).", "pydefect, image-charge correction: 2 s on 4 vCPUs (AMD EPYC).", "Its runs, timed or not, include those on its reference."]}}